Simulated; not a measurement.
{"formula": "Sc4Ni2Sn5", "space_group": "P2/m", "property": "optical response and colour of a metal", "method": {"name": "r²SCAN", "program": "dft", "known_error": "In our tests on 21 metals, its reflectance near 633 nm missed the measured one by 4 percentage points in the median, but by 19 to 28 in copper, TiN and AuAl₂, and in an earlier test by 38 in VN."}, "notes": ["The spectrum is that of independent particles, without local fields or spin–orbit coupling. The free electrons' damping isn't calculated, but taken as 0.1 eV. The transitions between bands are smeared by 0.1 eV, and their lifetimes, which would smooth peaks and dips, are left out.", "A reflectance is a flat surface's at normal incidence, and the colour is that of its mirror reflection in daylight. They and ε are means over polarisations. The film is free-standing and has that mean ε, and the sunlight is AM1.5G. The sphere is far smaller than the wavelength, and a value for a range is a mean over photon energy.", "The lowest plasmon is taken as the first energy at which ε₁ rises through zero with an ε₂ under 2, or under 5 if that zero is sharp. The strongest peak of energy loss can lie far higher. Over 8 eV ε₁ often grazes zero, so the plasmon can be many eV wide, and another zero could have counted. Its energy hasn't been tested against measurement."], "structure": {"cell": {"a": 7.402, "b": 3.374, "c": 9.067, "beta": 93.13}, "sites": [["Sc", "2m", 0.2974, 0, 0.5684], ["Sc", "2m", 0.2971, 0, 0.1504], ["Ni", "2n", 0.4208, 0.5, 0.3695], ["Sn", "1b", 0, 0.5, 0], ["Sn", "2n", 0.0491, 0.5, 0.3384], ["Sn", "2n", 0.3646, 0.5, 0.8579]], "relaxed_in": "r²SCAN", "starting_structure": "a calculated one from the Alexandria database"}, "values": {"unscreened_plasma_energy_of_free_electrons_eV": 4.12, "least_unscreened_plasma_energy_over_polarisations_eV": 3.32, "polarisation_of_plasmon_and_onset": "in the direction in which the crystal conducts best", "lowest_plasmon_eV": 14.55, "interband_onset_eV": null, "reflectance_percent": {"450 nm": 55, "550 nm": 58, "633 nm": 61, "650 nm": 62}, "permittivity_at_633_nm": {"ε1": -4.7, "ε2": 25}, "interband_ε2": {"0.5 eV": 70, "0.75 eV": 46, "1 eV": 36, "1.25 eV": 34, "1.5 eV": 31, "2 eV": 24, "3 eV": 17, "5 eV": 8.1}, "plasmonic_quality_−ε1/ε2_at_633_nm": 0.19, "colour_CIELAB": {"L*": 81, "a*": 2, "b*": 3, "C*": 4}, "sunlight_absorbed_by_an_opaque_piece_percent": 38, "daylight_through_a_10_nm_film_percent": 21, "width_of_hyperbolic_range_eV": 0.0, "absorption_of_a_small_sphere_in_water_um2_per_um3": {"400 to 700 nm": 14, "700 to 1350 nm": 4.2}, "mean_interband_ε2_from_800_to_2500_nm": 41}, "ground_state": {"method": "r²SCAN", "program": "dft", "energy_above_hull_meV_per_atom": 72, "magnetic_order": "none"}, "notes_on_the_results": {"notes": ["The free electrons' plasma energy is 4.12 eV (5.3 along b, 3.5 at 18° from c and 3.3 at 21° from a). The plasmon is given for light polarised in the direction in which the crystal conducts best. With the transitions between bands, the lowest plasmon lies at 14.55 eV, where that polarisation's ε₁ rises through zero and ε₂, with the free electrons' part, is 0.35.", "For light polarised in the direction in which the crystal conducts best, the ε₂ of the transitions between bands is already over 1 at 0.3 eV, the lowest energy that is looked at, so no onset is given. A clear window, in which it stays under 1 just above the plasmon, is looked for only where the plasmon lies under 5 eV.", "At 633 nm, by axis, ε is −8.8 + 27i at 18° from c, −7.7 + 20i along b and 2.4 + 27i at 15° from a. Depending on the polarisation, the reflectance runs from 57 to 65%, a contrast of 7 points by the unrounded values.", "The absorption of a small sphere of it in water has no strong, clear peak between 0.5 and 5 eV, but rises to 59 μm² per μm³ by 5 eV. The sphere's plasmon needs ε₁ near −3.5 and a small ε₂.", "From 0.80 eV to 2.74 eV, ε₁ is negative for one polarisation and positive for another. But to count as hyperbolic it has to be larger in size than ε₂ in both, and no such range is 0.05 eV wide. Within that stretch it comes nearest at 1.00 eV, where ε is −28 + 36i along b and 10 + 39i at 39° from a."]}, "run_times": {"this_property": ["r²SCAN single point with independent-particle optics (11 atoms, 270 k-points, 173 bands, k·p interpolation between the k-points): 64 s on 16 vCPUs (AMD EPYC)."]}}